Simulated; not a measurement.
{"material": "YAu2", "space_group": "I4/mmm (139)", "method": "Plane-wave PAW DFT in our DFT code, on a perfect, fully ordered crystal, which may really be disordered, or stable only at another pressure or temperature. The main method, r²SCAN, relaxed it at 0 K within its space group, and searched its primitive cell for a lower electronic or magnetic state. Its Fermi surface is in r²SCAN, PBEsol, LAK (the meta-GGA of Lebeda, Aschebrock and Kümmel), HSE06 and r²SCAN with spin–orbit coupling, all from that structure and any moments, with no further search. Spin–orbit coupling is left out unless it's named. The interpolated bands were cut into sheets at a row of energies, for a thermal mean at 295 K, and Chambers's formula was summed over the electrons' semiclassical orbits on them, without magnetic breakdown. Except in any section on phonons, the scattering isn't calculated. Every state is assumed to have either the same mean free path λ or the same relaxation time, whose size then cancels from the weak-field Hall coefficient.", "definitions": "The Hall tensor R is that of E = (R B) × J, and is negative for electrons. Its mean is a third of its trace. The Hall density is 1/|eR|, from that mean, and counts the carriers only for a single round pocket. ρλ is the resistivity times an equal path, and its mean is that of the mean conductivity. The Hall mobility is the size of the mean R over the mean resistivity, so in an anisotropic metal it mixes directions. It's left out where the anisotropy is extreme, or puts it above the mobility for every choice of axes. The ballistic conductance is per area of the named plane. x lies along a, y in the plane of a and b, and z at right angles to both.", "tests": "Our tests, as shares of a Hall tensor's largest component (or of 0.5e-10 m³/C, if that is more), for assumed scattering: in the main method, finer meshes and sheets moved about 4,000 metals' tensors at 0 K by a median 0.3%, about one in 100 by over 10%, and the worst by 56%. Our own sum over the triangles stands in for the orbits where the usual sheets failed, where ρλ differs over tenfold between directions, or where the tensors at 0 and 295 K lie very far apart. In PBEsol, VASP with BoltzTraP2 repeated 131 cells of up to 8 atoms within a median 2.5% for equal paths and 5% for equal times, though a tenth were over about 20% off, and the worst 73%. The finer settings moved the mean transverse magnetoresistance at 100 T nm by a median 0.3% of itself and up to 20%, where it's over 0.001%. HSE06's k-mesh is twice as coarse as the others', and neither it nor the phonons' meshes were tested.", "lab_check": "Our Hall coefficients missed their lab check, which was fixed beforehand for equal paths. In 15 nonmagnetic compounds at room temperature, two of them silicides and none an aluminide, the main method's differed from the measured ones by a median 59%, with one sign wrong, and 5 of 14 elements' signs were wrong too. For equal times the compounds' differed by 57%, with no sign wrong. With the phonons' own scattering they differed by 39%, with no sign wrong, in the 14 that gave a value. Most of the measurements are of films or were read off figures, and three doubtful ones were left out. Other studies of three of our worst misses, which we looked for only afterwards, differ from those used by up to tenfold and lie nearer to ours, so these figures may overstate our errors up to twofold.", "series": ["The Au–Y system: Hall coefficients", "Crystals in I4/mmm with 2 Au and 1 X in the primitive cell: Hall coefficients", "Crystals in I4/mmm with 1 Y and 2 X in the primitive cell: Hall coefficients"], "doubts": ["Some of these results are doubtful; see the notes after them."], "with_the_phonons'_scattering": {"method": "The linearised Boltzmann equation was solved at 295 K, at each functional's own 0 K lattice and without spin–orbit coupling, with harmonic phonons and their couplings from density-functional perturbation theory. It leaves out thermal expansion, anharmonicity, defects and all other scattering. The mean free path is ρλ over the resistivity, averaged over three axes.", "by_method": {"r²SCAN": {"Hall_coefficient_1e-10_m3_C": {"field along a": -0.989, "field along c": 2.55, "mean": 0.189}, "resistivity_uohm_cm": {"along a": 12.1, "along c": 8.88, "mean": 10.8}, "mean_free_path_nm": 14.7, "cell_lengths_A": [3.726, 3.726, 9.017]}, "PBEsol": {"Hall_coefficient_1e-10_m3_C": {"field along a": -1.08, "field along c": 2.51, "mean": 0.119}, "resistivity_uohm_cm": {"along a": 10.9, "along c": 8.86, "mean": 10.1}, "mean_free_path_nm": 15.3, "cell_lengths_A": [3.681, 3.681, 8.944]}, "RPBE": {"Hall_coefficient_1e-10_m3_C": {"field along a": -1.44, "field along c": 2.29, "mean": -0.198}, "resistivity_uohm_cm": {"along a": 13.2, "along c": 9.51, "mean": 11.7}, "mean_free_path_nm": 13.7, "cell_lengths_A": [3.79, 3.79, 9.155]}}, "the_resistivity's_lab_check": "This method missed its lab check. At room temperature the main method differed from the measured phonon-limited resistivities of 10 compounds by a factor of 1.6 on average (7 too low). Studies of one compound can differ by 70%. It differed from 16 less certain values, most of which include defects' resistance, by a factor of 1.9 on average (15 too low).", "notes_on_the_results": {"doubts": ["With the phonons' scattering, the methods disagree on the mean Hall coefficient's sign."]}}, "Hall_coefficient_at_295_K_for_assumed_scattering_1e-10_m3_C": {"r²SCAN": {"equal_mean_free_paths": {"field along a": -1.47, "field along c": 2.89, "mean": -0.016}, "equal_relaxation_times": {"field along a": -3.21, "field along c": 1.3, "mean": -1.71}}, "PBEsol": {"equal_mean_free_paths": {"field along a": -1.72, "field along c": 3.11, "mean": -0.108}, "equal_relaxation_times": {"field along a": -3.19, "field along c": 1.28, "mean": -1.7}}, "LAK": {"equal_mean_free_paths": {"field along a": -1.53, "field along c": 1.92, "mean": -0.378}, "equal_relaxation_times": {"field along a": -3.07, "field along c": 0.92, "mean": -1.74}}, "HSE06": {"equal_mean_free_paths": {"field along a": -1.45, "field along c": 3.21, "mean": 0.105}, "equal_relaxation_times": {"field along a": -3.35, "field along c": 1.41, "mean": -1.76}}, "r²SCAN with spin–orbit coupling": {"equal_mean_free_paths": {"field along a": -1.39, "field along c": 3.07, "mean": 0.098}, "equal_relaxation_times": {"field along a": -2.86, "field along c": 1.45, "mean": -1.42}}}, "its_mean_for_equal_paths": {"sign": "The methods disagree on its sign.", "range_across_methods_1e-10_m3_C": 0.483, "as_percent_of_their_mean_size": 340.0, "equal_times_give_the_opposite_sign_in": ["HSE06", "r²SCAN with spin–orbit coupling"]}, "by_band_in_r²SCAN_for_equal_paths": {"about": "The bands near the Fermi level, upwards in energy, but for those with next to no part. Two that a screw axis sticks together on a face of the zone count as one.", "bands": [{"percent_of_the_conductivity": 99.9, "part_of_the_mean_Hall_coefficient_1e-10_m3_C": 0.066}, {"percent_of_the_conductivity": 0.1, "part_of_the_mean_Hall_coefficient_1e-10_m3_C": -0.082}]}, "magnetoresistance": {"about": "The rise of the resistivity in a field, in % and to no finer than 0.001, for equal paths. It depends only on the field times the path. A mean is over fields and currents along x, y and z. These values have no lab check.", "transverse_mean": {"r²SCAN": {"100 T nm": 0.48, "1000 T nm": 20.0}, "PBEsol": {"100 T nm": 0.48, "1000 T nm": 21.0}, "LAK": {"100 T nm": 0.53, "1000 T nm": 21.0}, "HSE06": {"100 T nm": 0.43, "1000 T nm": 20.0}, "r²SCAN with spin–orbit coupling": {"100 T nm": 0.43, "1000 T nm": 20.0}}, "longitudinal_mean": {"r²SCAN": {"100 T nm": 0.25, "1000 T nm": 12.0}, "PBEsol": {"100 T nm": 0.27, "1000 T nm": 13.0}, "LAK": {"100 T nm": 0.25, "1000 T nm": 12.0}, "HSE06": {"100 T nm": 0.24, "1000 T nm": 11.0}, "r²SCAN with spin–orbit coupling": {"100 T nm": 0.25, "1000 T nm": 12.0}}, "in_r²SCAN_at_100_T_nm": {"field along x": {"current along x": 0.29, "current along y": 0.41, "current along z": 0.59}, "field along y": {"current along x": 0.41, "current along y": 0.29, "current along z": 0.59}, "field along z": {"current along x": 0.42, "current along y": 0.42, "current along z": 0.18}}}, "Fermi_surface": {"r²SCAN": {"rho_lambda_1e-16_ohm_m2": {"along a": 17.2, "along c": 13.8, "mean": 15.9}, "mean_speed_1e5_m_s": 7.79, "ballistic_conductance_1e15_S_m2": {"(001)": 0.491, "(100)": 0.437, "(110)": 0.45, "(101)": 0.457, "(111)": 0.458}}, "PBEsol": {"rho_lambda_1e-16_ohm_m2": {"along a": 16.9, "along c": 14.0, "mean": 15.8}, "mean_speed_1e5_m_s": 7.45, "ballistic_conductance_1e15_S_m2": {"(001)": 0.489, "(100)": 0.446, "(110)": 0.459, "(101)": 0.463, "(111)": 0.464}}, "LAK": {"rho_lambda_1e-16_ohm_m2": {"along a": 17.3, "along c": 13.1, "mean": 15.6}, "mean_speed_1e5_m_s": 7.76, "ballistic_conductance_1e15_S_m2": {"(001)": 0.511, "(100)": 0.438, "(110)": 0.451, "(101)": 0.463, "(111)": 0.461}}, "HSE06": {"rho_lambda_1e-16_ohm_m2": {"along a": 17.5, "along c": 15.1, "mean": 16.6}, "mean_speed_1e5_m_s": 8.75, "ballistic_conductance_1e15_S_m2": {"(001)": 0.454, "(100)": 0.422, "(110)": 0.441, "(101)": 0.44, "(111)": 0.445}}, "r²SCAN with spin–orbit coupling": {"rho_lambda_1e-16_ohm_m2": {"along a": 17.2, "along c": 14.6, "mean": 16.3}, "mean_speed_1e5_m_s": 7.57, "ballistic_conductance_1e15_S_m2": {"(001)": 0.467, "(100)": 0.432, "(110)": 0.447, "(101)": 0.45, "(111)": 0.454}}}, "at_0_K": {"Hall_coefficient_1e-10_m3_C": {"r²SCAN": {"equal_mean_free_paths": {"field along a": -1.32, "field along c": 3.02, "mean": 0.125}, "equal_relaxation_times": {"field along a": -3.17, "field along c": 1.33, "mean": -1.67}}}, "largest_change_of_a_component_with_finer_meshes_and_sheets_in_r²SCAN": {"equal_mean_free_paths": {"1e-10_m3_C": 0.001, "percent_of_the_largest_component": 0.0}, "equal_relaxation_times": {"1e-10_m3_C": 0.004, "percent_of_the_largest_component": 0.1}}}, "copper_calculated_likewise": {"Hall_coefficient_at_295_K_1e-10_m3_C": {"with_the_phonons'_scattering": {"r²SCAN": -0.399, "PBEsol": -0.389, "RPBE": -0.477}, "equal_mean_free_paths": {"r²SCAN": -0.357, "PBEsol": -0.358, "LAK": -0.35, "HSE06": -0.375}, "equal_relaxation_times": {"r²SCAN": -0.452, "PBEsol": -0.453, "LAK": -0.444, "HSE06": -0.472}}, "transverse_magnetoresistance_at_100_T_nm_percent": {"r²SCAN": 0.027, "PBEsol": 0.027, "LAK": 0.027, "HSE06": 0.028}}, "structure_in_r²SCAN": {"conventional_cell": {"lengths_A": [3.7261, 3.7261, 9.017], "angles_deg": [90.0, 90.0, 90.0]}, "primitive_vectors_A": [[-1.8631, 1.8631, 4.5085], [1.8631, -1.8631, 4.5085], [1.8631, 1.8631, -4.5085]], "fractional_sites": [["Y", 0.0, 0.0, 0.0], ["Au", 0.3347, 0.3347, 0.0], ["Au", 0.6653, 0.6653, 0.0]]}, "notes_on_the_results": {"doubts": ["The mean Hall coefficient's sign depends on the scattering: r²SCAN's for equal paths is the opposite of that for the phonons' own scattering in r²SCAN and PBEsol, and so may be wrong.", "In r²SCAN its bands' parts of the mean Hall coefficient for equal paths nearly cancel, so unequal scattering could change even its sign."]}, "run_times": ["r²SCAN relaxation of the crystal, with a search for lower electronic states, in our DFT code (3 atoms): 160 s on 32 vCPUs (AMD EPYC).", "r²SCAN Fermi sheets at 295 K, with their orbits in a magnetic field, in our DFT code (3 atoms): 48 s on 16 vCPUs (AMD EPYC).", "r²SCAN Fermi sheets at 0 K, with their orbits in a magnetic field, in our DFT code, 2 runs (3 atoms): 19 to 74 s each on 16 vCPUs (Intel Xeon).", "PBEsol Fermi sheets at 295 K, with their orbits in a magnetic field, in our DFT code (3 atoms): 27 s on 16 vCPUs (AMD EPYC).", "LAK Fermi sheets at 295 K, with their orbits in a magnetic field, in our DFT code (3 atoms): 39 s on 16 vCPUs (AMD EPYC).", "HSE06 Fermi sheets at 295 K, with their orbits in a magnetic field, in our DFT code (3 atoms): 53 s on 16 vCPUs (AMD EPYC).", "r²SCAN with spin–orbit coupling Fermi sheets at 295 K, with their orbits in a magnetic field, in our DFT code (3 atoms): 51 s on 16 vCPUs (AMD EPYC).", "r²SCAN phonons and their Hall coefficient, in our DFT code (3 atoms): 883 s on 32 vCPUs (AMD EPYC 9755).", "PBEsol relaxation of the crystal, with a search for lower electronic states, in our DFT code (3 atoms): 249 s on 32 vCPUs (AMD EPYC 9755).", "PBEsol phonons and their Hall coefficient, in our DFT code (3 atoms): 635 s on 32 vCPUs (Intel Xeon).", "RPBE relaxation of the crystal, with a search for lower electronic states, in our DFT code (3 atoms): 161 s on 32 vCPUs (Intel Xeon).", "RPBE phonons and their Hall coefficient, in our DFT code (3 atoms): 395 s on 32 vCPUs (AMD EPYC)."]}